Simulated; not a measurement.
{"formula": "HfBi2", "space_group": "I4/mcm", "property": "Bader charges", "method": {"name": "r²SCAN+rVV10, with Bader's analysis of the density", "program": "our DFT code", "known_error": "In our tests on over 100 crystals, our DFT code's and VASP's mean charges of an element differed by 0.01 e in the median, and by about 0.3 e at most, in perchlorates, where our DFT code's match a calculation with all the electrons."}, "notes": ["A Bader charge is not an oxidation state: in a salt it's usually smaller, and in an alloy it also counts how the atoms share the space.", "Our own script averages the atoms' charges, and gives any maximum of the density on a bond between two like atoms of a non-metal or metalloid to those atoms.", "Electrons between the atoms, as in an electride, count as an atom's unless the density has a maximum there.", "The values leave out spin–orbit coupling."], "structure": {"cell": {"a": 7.098, "c": 6.162}, "sites": [["Hf", "4a", 0, 0, 0.25], ["Bi", "8h", 0.1523, 0.6523, 0]], "relaxed_in": "r²SCAN+rVV10", "starting_structure": "a calculated one from the Open Quantum Materials Database"}, "values": {"mean_charges_e": {"Hf": 1.15, "Bi": -0.57}, "mean_basin_volumes_Å3": {"Hf": 17.0, "Bi": 30.3}}, "ground_state": {"method": "r²SCAN+rVV10", "program": "our DFT code", "energy_above_hull_meV_per_atom": 0, "magnetic_order": "none"}, "notes_on_the_results": {"notes": ["The remaining notes are on the crystal's structure and ground state.", "Spin–orbit coupling takes the ground state's density of states at the Fermi level from 0.25 to 0.44 per eV per atom."]}, "run_times": {"this_property": ["Our DFT code, r²SCAN+rVV10 single point with Bader charges (6 atoms, 576 k-points): 17 s on 4 vCPUs (AMD EPYC)."]}}